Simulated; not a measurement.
{"material": "LaC₂ on Ge(001)", "family": "metallic compounds on silicon and germanium", "design": {"semiconductor": "Ge", "face": "(001)", "contact": "LaC2"}, "name": "LaC₂ on Ge(001)", "semiconductor": "Ge", "semiconductor_face": "(001)", "contact": "LaC2", "contact_structure": "relaxed from COD 4124622", "contact_space_group": "I4/mmm", "spin": "none, so any magnetic order is left out", "terminating_element": null, "segregated_element": null, "method": "Periodic cells of alternating semiconductor and contact, each with two interfaces and its own orientation of the contact, which takes the strain. The learned potential PET-MAD chose each cell's endings and arrangement. Our DFT code then relaxed all but the semiconductor's middle in r²SCAN (PAW, 480 eV). A barrier joins r²SCAN's Fermi level to the bulk's HSE06 band edges through the electrostatic potential in that middle, with spin–orbit coupling in the valence edge. It and the interface energy are means of the cell's two interfaces. The interface energy is against the bulk semiconductor and the strained contact, whose strain energy is the learned potential's, at the chemical potentials given, which are in the middle of any range that is left free, and against the pure element for any added atoms. That with no reservoir has each cell at the potentials that favour it least, of those that the two crystals allow. A relaxation has settled once its forces are under 0.12 eV/Å and the next step promises under 0.03 eV, or once they are under 0.35 eV/Å and two steps have gained under 0.03 eV.", "check_against_measurements": {"summary": "This method failed its comparison with measurements on such contacts. Against published barriers of 12 compound contacts on Si and Ge, half of them sputtered nitrides and most with one reading, it was 0.30 eV off (root mean square). The difference between two contacts was 0.36 eV off, which is worse than the 0.26 eV of predicting none, and had the right sign in only 7 of 18 pairs that differ by 0.2 eV or more. Three of the nitrides, including the worst miss, had an amorphous layer at the interface, which the calculation lacks, but it fails without them too. SiGe and interface energies are unchecked. So these values are this method's, and aren't known to be a real contact's.", "properties": {}}, "known_limit": "In the comparison with measurements, six of the seven contacts on Ge whose electron barriers were calculated under 0.35 eV measure 0.49 to 0.60 eV. So a low calculated electron barrier on Ge, or a high one for holes, is probably not a real contact's.", "notes": ["every interface is clean and at 0 K; the search lets the outer 3 to 4 Å of each crystal mix, which for a reactive metal can take up most or all of the contact, as that may be only 11 Å thick", "the search is short and can miss the lowest arrangement, and the barriers have no image lowering or band bending", "the k-mesh is shifted to leave out the zone's centre, so states at a band's very edge aren't sampled; a negative barrier means that the Fermi level lies in the band, and its size is rough", "VASP supplied the band edges' small steps from the k-mesh to the true extrema, and the spin–orbit shift"], "caution": "Some of these results are doubtful; see the notes after them.", "electron_barrier_eV": 0.37, "hole_barrier_eV": 0.28, "hse06_band_gap_eV": 0.65, "interface_energy_J_per_m2": -0.21, "interface_energy_with_no_reservoir_J_per_m2": 0.24, "values_are": "means over the cells", "cells_without_a_result": 0, "barrier_standard_error_eV": 0.11, "barrier_standard_error_is": "from these cells' scatter", "chemical_potentials_against_the_elements_eV": {"Ge": 0.0, "La": -0.6, "C": -0.3}, "cells": [{"contact_face": "(001)", "contact_strains_percent": [1.5, 1.5], "area_angstrom2": 64.4, "formula": "C28Ge68La20", "electron_barrier_eV": 0.16, "hole_barrier_eV": 0.49, "interface_energy_J_per_m2": -0.18, "k_mesh": [4, 4, 1], "largest_force_eV_per_angstrom": 0.1, "relaxation_settled": true, "thickest_mixed_layer_angstrom": 0.0, "contact_atoms": 48, "contact_atoms_over_3.6_angstrom_from_the_semiconductors": 36, "structure_from_the_learned_potential": {"lattice_angstrom": [[8.027, 0.0, 0.0], [0.0, 8.027, 0.0], [-0.019, -0.021, 38.466]], "species": ["La", "La", "La", "La", "C", "C", "C", "C", "C", "C", "La", "La", "La", "La", "Ge", "Ge", "Ge", "Ge", "Ge", "Ge", "Ge", "Ge", "Ge", "Ge", "Ge", "Ge", "Ge", "Ge", "Ge", "Ge", "Ge", "Ge", "Ge", "Ge", "Ge", "Ge", "Ge", "Ge", "Ge", "Ge", "Ge", "Ge", "Ge", "Ge", "Ge", "Ge", "Ge", "Ge", "Ge", "Ge", "Ge", "Ge", "Ge", "Ge", "Ge", "Ge", "Ge", "Ge", "Ge", "Ge", "Ge", "Ge", "Ge", "Ge", "Ge", "Ge", "Ge", "Ge", "Ge", "Ge", "Ge", "Ge", "Ge", "Ge", "Ge", "Ge", "Ge", "Ge", "Ge", "Ge", "Ge", "Ge", "La", "La", "La", "La", "C", "C", "C", "C", "C", "C", "La", "La", "La", "La", "C", "C", "C", "C", "C", "C", "C", "C", "La", "La", "La", "La", "C", "C", "C", "C", "C", "C", "C", "C"], "cartesian_positions_angstrom": [[8.037, 6.039, -16.081], [8.036, 2.025, -16.103], [4.026, 6.036, -15.838], [4.026, 2.022, -15.846], [1.948, 8.047, -15.342], [1.948, 4.027, -15.343], [6.084, 4.027, -15.346], [6.084, 8.046, -15.345], [4.02, 2.025, -13.188], [4.021, 6.038, -13.18], [2.221, 4.026, -12.814], [2.221, 0.013, -12.813], [5.821, 4.021, -12.817], [5.82, 8.034, -12.816], [8.035, 6.028, -11.697], [8.035, 2.015, -11.699], [4.023, 2.015, -11.226], [4.023, 6.027, -11.22], [6.186, 2.015, -9.992], [6.186, 6.028, -9.99], [1.862, 6.028, -9.99], [1.863, 2.015, -9.992], [6.081, 8.035, -8.547], [6.081, 4.021, -8.547], [1.962, 8.036, -8.547], [1.961, 4.021, -8.547], [4.02, 0.003, -7.157], [4.02, 4.016, -7.157], [8.033, 8.031, -7.07], [8.033, 4.016, -7.069], [4.014, 6.022, -5.707], [4.014, 2.009, -5.707], [0.001, 6.023, -5.662], [0.001, 2.01, -5.661], [6.02, 2.007, -4.257], [6.02, 6.02, -4.257], [2.007, 2.007, -4.257], [2.007, 6.02, -4.257], [6.02, 4.013, -2.838], [6.02, 8.027, -2.838], [2.007, 4.013, -2.838], [2.007, 8.027, -2.838], [0.0, 0.0, -1.419], [0.0, 4.013, -1.419], [4.013, 0.0, -1.419], [4.013, 4.013, -1.419], [0.0, 2.007, 0.0], [0.0, 6.02, 0.0], [4.013, 2.007, 0.0], [4.013, 6.02, 0.0], [2.007, 6.02, 1.419], [2.007, 2.007, 1.419], [6.02, 6.02, 1.419], [6.02, 2.007, 1.419], [2.007, 8.027, 2.838], [2.007, 4.013, 2.838], [6.02, 8.027, 2.838], [6.02, 4.013, 2.838], [4.013, 4.013, 4.257], [4.013, 0.0, 4.257], [8.027, 4.013, 4.257], [8.027, 0.0, 4.257], [4.008, 6.02, 5.661], [4.009, 2.006, 5.707], [8.022, 6.02, 5.662], [8.023, 2.006, 5.707], [2.001, 6.014, 7.068], [6.013, 6.014, 7.068], [2.002, 2.001, 7.156], [6.015, 2.001, 7.156], [2.0, 7.968, 8.544], [6.012, 7.968, 8.545], [2.001, 4.06, 8.544], [6.013, 4.06, 8.544], [8.018, 7.864, 9.987], [8.018, 4.16, 9.986], [4.004, 7.865, 9.989], [4.005, 4.159, 9.988], [8.006, 1.998, 11.214], [3.99, 1.998, 11.22], [8.009, 6.011, 11.687], [3.996, 6.011, 11.689], [6.006, 0.199, 12.809], [6.002, 3.799, 12.807], [1.988, 3.8, 12.808], [1.992, 0.198, 12.81], [8.018, 1.999, 13.173], [4.005, 1.999, 13.182], [1.992, 4.061, 15.336], [5.999, 4.061, 15.334], [5.999, 7.958, 15.337], [1.992, 7.959, 15.338], [4.006, 2.004, 15.836], [-0.008, 2.004, 15.828], [-0.01, 6.014, 16.066], [4.003, 6.014, 16.088], [2.006, 4.052, 16.62], [2.005, 7.983, 16.622], [5.995, 4.051, 16.618], [5.994, 7.983, 16.62], [-0.014, 6.016, 18.579], [-0.014, 2.004, 18.516], [3.999, 6.017, 18.652], [3.999, 2.004, 18.589], [6.029, 8.008, 19.226], [6.028, 4.026, 19.225], [1.983, 8.008, 19.228], [1.983, 4.026, 19.227], [-0.013, 6.018, 19.874], [-0.013, 2.005, 19.801], [3.999, 6.019, 19.937], [3.999, 2.005, 19.867], [6.05, 8.036, 21.836], [6.049, 4.0, 21.836], [1.953, 8.034, 21.84], [1.953, 3.997, 21.839]]}, "structure_relaxed_in_r2scan": {"lattice_angstrom": [[8.027, 0.0, 0.0], [0.0, 8.027, 0.0], [-0.018, -0.018, 38.457]], "species": ["La", "La", "La", "La", "C", "C", "C", "C", "C", "C", "La", "La", "La", "La", "Ge", "Ge", "Ge", "Ge", "Ge", "Ge", "Ge", "Ge", "Ge", "Ge", "Ge", "Ge", "Ge", "Ge", "Ge", "Ge", "Ge", "Ge", "Ge", "Ge", "Ge", "Ge", "Ge", "Ge", "Ge", "Ge", "Ge", "Ge", "Ge", "Ge", "Ge", "Ge", "Ge", "Ge", "Ge", "Ge", "Ge", "Ge", "Ge", "Ge", "Ge", "Ge", "Ge", "Ge", "Ge", "Ge", "Ge", "Ge", "Ge", "Ge", "Ge", "Ge", "Ge", "Ge", "Ge", "Ge", "Ge", "Ge", "Ge", "Ge", "Ge", "Ge", "Ge", "Ge", "Ge", "Ge", "Ge", "Ge", "La", "La", "La", "La", "C", "C", "C", "C", "C", "C", "La", "La", "La", "La", "C", "C", "C", "C", "C", "C", "C", "C", "La", "La", "La", "La", "C", "C", "C", "C", "C", "C", "C", "C"], "cartesian_positions_angstrom": [[8.03, 6.034, -16.096], [8.03, 2.021, -16.125], [4.02, 6.032, -15.835], [4.02, 2.019, -15.844], [1.968, 8.046, -15.343], [1.969, 4.021, -15.344], [6.067, 4.02, -15.344], [6.067, 8.046, -15.344], [4.018, 2.019, -13.189], [4.018, 6.032, -13.175], [2.201, 4.014, -12.834], [2.201, 0.013, -12.834], [5.836, 4.015, -12.836], [5.836, 8.04, -12.836], [8.031, 6.027, -11.667], [8.031, 2.014, -11.658], [4.019, 2.009, -11.228], [4.019, 6.022, -11.229], [6.174, 2.013, -9.99], [6.179, 6.027, -9.994], [1.857, 6.026, -9.994], [1.863, 2.013, -9.991], [6.07, 8.032, -8.546], [6.07, 4.02, -8.546], [1.963, 8.032, -8.546], [1.963, 4.02, -8.546], [4.016, 0.001, -7.164], [4.016, 4.019, -7.164], [8.029, 8.028, -7.073], [8.029, 4.019, -7.073], [4.014, 6.023, -5.709], [4.014, 2.01, -5.712], [0.001, 6.023, -5.66], [0.001, 2.01, -5.664], [6.02, 2.007, -4.257], [6.02, 6.02, -4.257], [2.007, 2.007, -4.257], [2.007, 6.02, -4.257], [6.02, 4.013, -2.838], [6.02, 8.027, -2.838], [2.007, 4.013, -2.838], [2.007, 8.027, -2.838], [0.0, 0.0, -1.419], [0.0, 4.013, -1.419], [4.013, 0.0, -1.419], [4.013, 4.013, -1.419], [0.0, 2.007, 0.0], [0.0, 6.02, 0.0], [4.013, 2.007, 0.0], [4.013, 6.02, 0.0], [2.007, 6.02, 1.419], [2.007, 2.007, 1.419], [6.02, 6.02, 1.419], [6.02, 2.007, 1.419], [2.007, 8.027, 2.838], [2.007, 4.013, 2.838], [6.02, 8.027, 2.838], [6.02, 4.013, 2.838], [4.013, 4.013, 4.257], [4.013, 0.0, 4.257], [8.027, 4.013, 4.257], [8.027, 0.0, 4.257], [4.011, 6.02, 5.663], [4.011, 2.006, 5.711], [8.024, 6.02, 5.659], [8.024, 2.006, 5.708], [2.002, 6.018, 7.071], [6.02, 6.018, 7.072], [2.002, 2.004, 7.162], [6.02, 2.004, 7.162], [2.002, 7.977, 8.543], [6.017, 7.977, 8.544], [2.002, 4.057, 8.543], [6.017, 4.057, 8.543], [8.022, 7.868, 9.991], [8.022, 4.164, 9.99], [4.008, 7.874, 9.988], [4.008, 4.158, 9.987], [8.01, 2.002, 11.224], [3.989, 2.002, 11.224], [8.015, 6.016, 11.665], [4.003, 6.016, 11.655], [6.0, 0.185, 12.83], [6.0, 3.818, 12.83], [1.998, 3.819, 12.83], [1.998, 0.184, 12.831], [8.021, 2.002, 13.171], [4.008, 2.002, 13.185], [2.002, 4.051, 15.339], [6.002, 4.05, 15.338], [6.003, 7.979, 15.338], [2.002, 7.978, 15.339], [4.002, 2.001, 15.838], [-0.012, 2.001, 15.83], [-0.012, 6.014, 16.091], [4.002, 6.014, 16.119], [2.007, 4.044, 16.635], [2.007, 7.984, 16.635], [5.998, 4.044, 16.634], [5.998, 7.983, 16.634], [-0.011, 6.015, 18.575], [-0.011, 2.002, 18.505], [4.002, 6.015, 18.656], [4.002, 2.002, 18.584], [6.033, 7.998, 19.226], [6.033, 4.033, 19.226], [1.972, 7.998, 19.226], [1.972, 4.033, 19.226], [-0.011, 6.016, 19.877], [-0.011, 2.002, 19.795], [4.002, 6.015, 19.946], [4.002, 2.002, 19.868], [6.045, 8.033, 21.817], [6.045, 3.997, 21.816], [1.959, 8.033, 21.818], [1.959, 3.997, 21.818]]}}, {"contact_face": "(101)", "contact_strains_percent": [4.6, 1.5], "area_angstrom2": 64.4, "formula": "C32Ge64La23", "electron_barrier_eV": 0.47, "hole_barrier_eV": 0.18, "interface_energy_J_per_m2": -0.34, "rough_electron_barriers_at_the_semiconductors_upper_and_lower_faces_from_the_field_in_its_middle_eV": [0.41, 0.54], "depth_of_the_deepest_atom_whose_bonding_differs_from_the_bulks_angstrom": 4.3, "k_mesh": [4, 4, 1], "largest_force_eV_per_angstrom": 0.073, "relaxation_settled": true, "thickest_mixed_layer_angstrom": 2.6, "contact_atoms": 55, "contact_atoms_over_3.6_angstrom_from_the_semiconductors": 42, "structure_from_the_learned_potential": {"lattice_angstrom": [[8.027, 0.0, 0.0], [0.0, 8.027, 0.0], [3.419, 3.064, 38.998]], "species": ["La", "La", "La", "La", "C", "C", "C", "C", "C", "C", "C", "C", "La", "La", "La", "La", "Ge", "Ge", "Ge", "Ge", "Ge", "Ge", "Ge", "Ge", "La", "Ge", "Ge", "Ge", "Ge", "Ge", "Ge", "Ge", "Ge", "Ge", "Ge", "Ge", "Ge", "Ge", "Ge", "Ge", "Ge", "Ge", "Ge", "Ge", "Ge", "Ge", "Ge", "Ge", "Ge", "Ge", "Ge", "Ge", "Ge", "Ge", "Ge", "Ge", "Ge", "Ge", "Ge", "Ge", "Ge", "Ge", "Ge", "Ge", "Ge", "Ge", "Ge", "Ge", "Ge", "Ge", "Ge", "Ge", "Ge", "Ge", "Ge", "Ge", "Ge", "La", "La", "Ge", "Ge", "Ge", "Ge", "La", "La", "La", "La", "C", "C", "C", "C", "C", "C", "C", "C", "La", "La", "La", "La", "C", "C", "C", "C", "C", "C", "C", "C", "La", "La", "La", "La", "C", "C", "C", "C", "C", "C", "C", "C"], "cartesian_positions_angstrom": [[7.888, 5.958, -16.727], [7.877, 1.981, -16.729], [3.861, 7.986, -16.706], [3.837, 3.966, -16.676], [6.254, 8.017, -15.485], [6.2, 3.99, -15.47], [2.083, 1.968, -15.319], [2.125, 5.933, -15.286], [7.394, 7.986, -14.86], [7.342, 3.973, -14.834], [3.308, 6.002, -14.794], [3.237, 1.908, -14.75], [5.731, 6.015, -13.711], [5.632, 2.007, -13.761], [1.546, 7.97, -13.425], [1.428, 3.883, -13.391], [4.28, 4.068, -11.982], [7.885, 6.101, -11.366], [3.916, 6.522, -11.292], [6.744, 3.789, -11.31], [7.505, 1.431, -11.481], [1.558, 1.841, -10.271], [1.901, 6.042, -9.921], [5.963, 6.461, -9.776], [4.476, 1.744, -10.046], [1.925, 3.883, -8.711], [6.04, 4.187, -8.727], [1.955, 0.032, -8.507], [6.225, 0.362, -8.302], [3.984, 3.94, -7.256], [8.0, 4.016, -7.193], [4.058, -0.002, -7.096], [0.103, 0.006, -6.93], [4.0, 5.961, -5.744], [4.003, 2.005, -5.689], [0.015, 5.963, -5.662], [0.011, 2.067, -5.656], [6.02, 2.007, -4.257], [6.02, 6.02, -4.257], [2.007, 2.007, -4.257], [2.007, 6.02, -4.257], [6.02, 4.013, -2.838], [6.02, 8.027, -2.838], [2.007, 4.013, -2.838], [2.007, 8.027, -2.838], [0.0, 0.0, -1.419], [0.0, 4.013, -1.419], [4.013, 0.0, -1.419], [4.013, 4.013, -1.419], [0.0, 2.007, 0.0], [0.0, 6.02, 0.0], [4.013, 2.007, 0.0], [4.013, 6.02, 0.0], [2.007, 6.02, 1.419], [2.007, 2.007, 1.419], [6.02, 6.02, 1.419], [6.02, 2.007, 1.419], [2.007, 8.027, 2.838], [2.007, 4.013, 2.838], [6.02, 8.027, 2.838], [6.02, 4.013, 2.838], [4.013, 4.013, 4.257], [4.013, 0.0, 4.257], [8.027, 4.013, 4.257], [8.027, 0.0, 4.257], [4.004, 6.019, 5.676], [4.02, 2.003, 5.708], [8.015, 6.02, 5.675], [8.031, 2.009, 5.709], [1.994, 5.915, 7.076], [6.007, 6.126, 7.079], [2.013, 2.077, 7.167], [6.025, 1.933, 7.169], [1.99, 7.78, 8.6], [5.997, 4.272, 8.618], [1.969, 4.267, 8.916], [5.98, 7.783, 8.908], [8.012, 2.055, 9.432], [3.996, 1.973, 9.439], [4.252, 4.811, 10.361], [0.254, 7.25, 10.354], [7.593, 4.856, 10.516], [3.546, 7.198, 10.53], [6.024, 7.086, 12.526], [2.007, 4.984, 12.539], [5.997, 3.124, 12.719], [1.975, 0.922, 12.725], [4.291, 1.031, 13.806], [0.28, 3.023, 13.814], [4.261, 5.08, 13.829], [0.243, 7.0, 13.828], [5.448, 1.032, 14.401], [1.436, 3.012, 14.412], [5.424, 5.088, 14.408], [1.405, 6.981, 14.41], [3.752, 7.047, 15.7], [7.766, 5.025, 15.702], [7.75, 1.014, 15.709], [3.741, 3.03, 15.71], [2.038, 5.039, 17.109], [6.056, 7.042, 17.103], [2.041, 1.02, 17.104], [6.062, 3.033, 17.1], [3.192, 5.033, 17.663], [7.205, 7.031, 17.669], [3.194, 1.024, 17.662], [7.21, 3.018, 17.671], [5.508, 5.028, 18.998], [1.497, 7.038, 19.006], [5.515, 1.018, 19.0], [1.502, 3.022, 19.008], [7.804, 5.034, 20.365], [3.828, 7.046, 20.322], [7.816, 1.017, 20.373], [3.831, 3.026, 20.339], [0.94, 5.034, 20.904], [4.968, 7.04, 20.909], [0.95, 1.014, 20.916], [4.971, 3.012, 20.926]]}, "structure_relaxed_in_r2scan": {"lattice_angstrom": [[8.027, 0.0, 0.0], [0.0, 8.027, 0.0], [3.383, 3.185, 39.364]], "species": ["La", "La", "La", "La", "C", "C", "C", "C", "C", "C", "C", "C", "La", "La", "La", "La", "Ge", "Ge", "Ge", "Ge", "Ge", "Ge", "Ge", "Ge", "La", "Ge", "Ge", "Ge", "Ge", "Ge", "Ge", "Ge", "Ge", "Ge", "Ge", "Ge", "Ge", "Ge", "Ge", "Ge", "Ge", "Ge", "Ge", "Ge", "Ge", "Ge", "Ge", "Ge", "Ge", "Ge", "Ge", "Ge", "Ge", "Ge", "Ge", "Ge", "Ge", "Ge", "Ge", "Ge", "Ge", "Ge", "Ge", "Ge", "Ge", "Ge", "Ge", "Ge", "Ge", "Ge", "Ge", "Ge", "Ge", "Ge", "Ge", "Ge", "Ge", "La", "La", "Ge", "Ge", "Ge", "Ge", "La", "La", "La", "La", "C", "C", "C", "C", "C", "C", "C", "C", "La", "La", "La", "La", "C", "C", "C", "C", "C", "C", "C", "C", "La", "La", "La", "La", "C", "C", "C", "C", "C", "C", "C", "C"], "cartesian_positions_angstrom": [[7.953, 6.04, -16.777], [7.956, 2.045, -16.776], [3.997, 8.089, -16.786], [3.876, 4.074, -16.729], [6.332, 8.095, -15.535], [6.231, 4.103, -15.54], [2.142, 2.104, -15.333], [2.193, 5.958, -15.272], [7.504, 8.054, -14.957], [7.372, 4.077, -14.906], [3.408, 6.16, -14.902], [3.339, 1.955, -14.869], [5.757, 6.165, -13.739], [5.696, 2.104, -13.858], [1.594, 8.044, -13.554], [1.451, 3.961, -13.458], [4.312, 4.085, -12.044], [7.885, 6.161, -11.362], [3.886, 6.486, -11.292], [6.732, 3.816, -11.289], [7.496, 1.462, -11.535], [1.543, 1.844, -10.33], [1.886, 6.036, -9.886], [5.925, 6.485, -9.767], [4.448, 1.791, -10.058], [1.907, 3.872, -8.691], [6.057, 4.228, -8.716], [1.95, 0.052, -8.51], [6.237, 0.421, -8.338], [3.979, 3.931, -7.251], [7.993, 4.001, -7.176], [4.068, -0.003, -7.125], [0.09, -0.006, -6.937], [4.001, 5.972, -5.752], [4.004, 1.989, -5.692], [0.015, 5.957, -5.661], [0.005, 2.05, -5.652], [6.02, 2.007, -4.257], [6.02, 6.02, -4.257], [2.007, 2.007, -4.257], [2.007, 6.02, -4.257], [6.02, 4.013, -2.838], [6.02, 8.027, -2.838], [2.007, 4.013, -2.838], [2.007, 8.027, -2.838], [0.0, 0.0, -1.419], [0.0, 4.013, -1.419], [4.013, 0.0, -1.419], [4.013, 4.013, -1.419], [0.0, 2.007, 0.0], [0.0, 6.02, 0.0], [4.013, 2.007, 0.0], [4.013, 6.02, 0.0], [2.007, 6.02, 1.419], [2.007, 2.007, 1.419], [6.02, 6.02, 1.419], [6.02, 2.007, 1.419], [2.007, 8.027, 2.838], [2.007, 4.013, 2.838], [6.02, 8.027, 2.838], [6.02, 4.013, 2.838], [4.013, 4.013, 4.257], [4.013, 0.0, 4.257], [8.027, 4.013, 4.257], [8.027, 0.0, 4.257], [4.004, 6.055, 5.719], [4.003, 1.961, 5.627], [8.02, 6.052, 5.717], [8.016, 1.964, 5.622], [1.994, 5.975, 7.196], [6.012, 6.025, 7.233], [1.992, 2.013, 7.049], [6.012, 2.044, 7.044], [1.985, 8.081, 8.556], [5.985, 4.84, 10.4], [2.009, 4.275, 10.61], [6.022, 8.13, 8.556], [8.03, 3.882, 8.331], [3.983, 3.887, 8.334], [3.889, 5.996, 10.959], [-0.014, 8.358, 10.095], [8.118, 5.889, 10.956], [4.004, 8.4, 10.04], [6.128, 7.292, 12.846], [2.064, 5.301, 13.38], [6.152, 3.297, 13.001], [2.068, 1.351, 12.742], [4.297, 1.269, 14.026], [0.326, 3.187, 14.164], [4.414, 5.2, 14.303], [0.331, 7.453, 14.143], [5.459, 1.233, 14.612], [1.509, 3.134, 14.74], [5.644, 5.363, 14.688], [1.492, 7.456, 14.723], [3.853, 7.298, 16.016], [7.839, 5.282, 16.046], [7.781, 1.282, 16.01], [3.782, 3.195, 16.022], [2.134, 5.249, 17.376], [6.124, 7.284, 17.368], [2.076, 1.227, 17.412], [6.119, 3.246, 17.389], [3.27, 5.261, 17.976], [7.252, 7.242, 17.983], [3.227, 1.213, 17.981], [7.254, 3.271, 17.996], [5.571, 5.259, 19.307], [1.526, 7.239, 19.319], [5.576, 1.232, 19.304], [1.574, 3.235, 19.311], [7.875, 5.286, 20.654], [3.863, 7.245, 20.604], [7.881, 1.2, 20.651], [3.911, 3.224, 20.625], [1.006, 5.214, 21.208], [4.985, 7.253, 21.226], [1.011, 1.238, 21.213], [5.041, 3.225, 21.241]]}}, {"contact_face": "(211)", "contact_strains_percent": [5.4, 1.5], "area_angstrom2": 64.4, "formula": "C28Ge71La19", "electron_barrier_eV": 0.48, "hole_barrier_eV": 0.17, "interface_energy_J_per_m2": -0.12, "k_mesh": [4, 4, 1], "largest_force_eV_per_angstrom": 0.103, "relaxation_settled": true, "thickest_mixed_layer_angstrom": 0.9, "contact_atoms": 47, "contact_atoms_over_3.6_angstrom_from_the_semiconductors": 35, "structure_from_the_learned_potential": {"lattice_angstrom": [[-8.027, 0.0, 0.0], [-4.013, -8.027, 0.0], [2.064, -1.879, 39.669]], "species": ["C", "C", "C", "C", "La", "La", "C", "C", "C", "C", "La", "La", "Ge", "La", "La", "Ge", "Ge", "Ge", "Ge", "Ge", "Ge", "Ge", "Ge", "Ge", "Ge", "Ge", "Ge", "Ge", "Ge", "Ge", "Ge", "Ge", "Ge", "Ge", "Ge", "Ge", "Ge", "Ge", "Ge", "Ge", "Ge", "Ge", "Ge", "Ge", "Ge", "Ge", "Ge", "Ge", "Ge", "Ge", "Ge", "Ge", "Ge", "Ge", "Ge", "Ge", "Ge", "Ge", "Ge", "Ge", "Ge", "Ge", "Ge", "Ge", "Ge", "Ge", "Ge", "Ge", "Ge", "Ge", "Ge", "Ge", "Ge", "Ge", "Ge", "Ge", "Ge", "Ge", "Ge", "Ge", "Ge", "Ge", "La", "Ge", "Ge", "Ge", "La", "La", "C", "C", "C", "C", "La", "La", "C", "C", "C", "C", "La", "La", "C", "C", "C", "C", "La", "La", "C", "C", "C", "C", "La", "La", "C", "C", "C", "C", "La", "La"], "cartesian_positions_angstrom": [[-9.094, -2.642, -17.828], [-7.06, -6.732, -17.783], [-2.171, -2.064, -17.522], [-8.194, -6.157, -17.595], [-2.582, -4.969, -16.946], [-4.615, -0.958, -16.899], [-4.924, -3.811, -16.289], [-10.894, -7.734, -16.135], [-4.015, -7.176, -15.916], [-6.021, -3.186, -15.963], [-8.196, -1.996, -15.243], [-6.376, -6.002, -15.256], [-1.422, -4.496, -14.368], [-10.229, -7.149, -13.449], [-4.292, -3.445, -13.718], [-3.368, -0.23, -12.979], [-7.537, -4.118, -12.828], [-4.911, -8.063, -12.777], [-8.019, -2.031, -11.453], [-4.234, -5.802, -11.576], [-7.932, -6.143, -11.415], [-3.89, -2.059, -11.224], [-6.008, -1.894, -9.982], [-10.127, -6.06, -10.13], [-6.007, -6.025, -9.901], [-1.904, -2.029, -9.862], [-6.04, 0.07, -8.536], [-10.029, -4.094, -8.574], [-6.051, -3.953, -8.564], [-5.952, -8.027, -8.476], [-4.024, -4.009, -7.148], [-4.005, 0.011, -7.127], [-8.039, -4.035, -7.117], [-12.006, -8.007, -7.05], [-4.016, -5.988, -5.671], [-8.019, -6.025, -5.68], [-8.028, -2.023, -5.68], [-4.012, -2.006, -5.7], [-6.02, -2.007, -4.257], [-2.007, -2.007, -4.257], [-6.02, -6.02, -4.257], [-10.033, -6.02, -4.257], [-6.02, 0.0, -2.838], [-2.007, 0.0, -2.838], [-6.02, -4.013, -2.838], [-10.033, -4.013, -2.838], [-4.013, -4.013, -1.419], [-8.027, -4.013, -1.419], [0.0, 0.0, -1.419], [-4.013, 0.0, -1.419], [-4.013, -2.007, 0.0], [-8.027, -2.007, 0.0], [-4.013, -6.02, 0.0], [-8.027, -6.02, 0.0], [-10.033, -6.02, 1.419], [-6.02, -6.02, 1.419], [-6.02, -2.007, 1.419], [-2.007, -2.007, 1.419], [-10.033, -4.013, 2.838], [-6.02, -4.013, 2.838], [-6.02, 0.0, 2.838], [-2.007, 0.0, 2.838], [-8.027, -8.027, 4.257], [-4.013, -8.027, 4.257], [-4.013, -4.013, 4.257], [-8.027, -4.013, 4.257], [-8.034, -6.015, 5.687], [-4.003, -6.011, 5.689], [-4.033, -2.009, 5.688], [-8.034, -2.021, 5.673], [-6.048, -2.021, 7.113], [-2.013, -2.096, 7.096], [-6.021, -6.054, 7.094], [-10.029, -5.935, 7.143], [-9.982, -7.985, 8.484], [-1.962, -0.093, 8.466], [-6.073, -4.052, 8.51], [-2.03, -3.971, 8.708], [-3.895, -0.048, 9.92], [-4.039, -7.934, 9.973], [-4.184, -4.017, 10.077], [-7.944, -3.983, 10.094], [-9.758, -6.284, 11.214], [-4.669, -1.956, 11.385], [-7.263, -1.791, 11.446], [-4.688, -5.936, 11.59], [-1.981, -0.511, 12.66], [-7.441, -4.397, 13.08], [-7.999, -7.128, 13.522], [-1.78, -3.277, 13.676], [-9.122, -6.567, 13.844], [-2.882, -2.714, 14.001], [-5.328, -1.404, 14.434], [-3.383, -5.41, 14.554], [-7.765, -0.267, 15.141], [-5.701, -4.238, 15.252], [-4.888, -7.744, 15.337], [-6.796, -3.632, 15.578], [-7.227, -6.522, 16.156], [-9.162, -2.496, 16.209], [-9.557, -5.334, 16.902], [-3.539, -1.303, 16.911], [-2.654, -4.763, 17.152], [-4.682, -0.75, 17.086], [-5.014, -3.57, 17.849], [-11.059, -7.594, 17.79], [-7.356, -2.387, 18.586], [-5.384, -6.428, 18.501], [-8.485, -1.818, 18.807], [-6.499, -5.85, 18.762], [-2.826, -0.65, 19.491], [-8.846, -4.658, 19.505], [-9.222, -7.512, 20.103], [-3.164, -3.483, 20.205], [-10.351, -6.945, 20.335], [-4.292, -2.907, 20.448], [-4.666, -5.746, 21.142], [-6.647, -1.722, 21.181]]}, "structure_relaxed_in_r2scan": {"lattice_angstrom": [[-8.027, 0.0, 0.0], [-4.013, -8.027, 0.0], [2.089, -1.888, 39.666]], "species": ["C", "C", "C", "C", "La", "La", "C", "C", "C", "C", "La", "La", "Ge", "La", "La", "Ge", "Ge", "Ge", "Ge", "Ge", "Ge", "Ge", "Ge", "Ge", "Ge", "Ge", "Ge", "Ge", "Ge", "Ge", "Ge", "Ge", "Ge", "Ge", "Ge", "Ge", "Ge", "Ge", "Ge", "Ge", "Ge", "Ge", "Ge", "Ge", "Ge", "Ge", "Ge", "Ge", "Ge", "Ge", "Ge", "Ge", "Ge", "Ge", "Ge", "Ge", "Ge", "Ge", "Ge", "Ge", "Ge", "Ge", "Ge", "Ge", "Ge", "Ge", "Ge", "Ge", "Ge", "Ge", "Ge", "Ge", "Ge", "Ge", "Ge", "Ge", "Ge", "Ge", "Ge", "Ge", "Ge", "Ge", "La", "Ge", "Ge", "Ge", "La", "La", "C", "C", "C", "C", "La", "La", "C", "C", "C", "C", "La", "La", "C", "C", "C", "C", "La", "La", "C", "C", "C", "C", "La", "La", "C", "C", "C", "C", "La", "La"], "cartesian_positions_angstrom": [[-9.062, -2.652, -17.82], [-7.024, -6.701, -17.699], [-2.15, -2.075, -17.532], [-8.185, -6.15, -17.637], [-2.561, -4.983, -16.978], [-4.594, -0.967, -16.899], [-4.838, -3.8, -16.22], [-10.864, -7.775, -16.19], [-3.959, -7.154, -15.926], [-5.967, -3.182, -15.986], [-8.123, -2.022, -15.286], [-6.225, -6.033, -15.238], [-1.287, -4.585, -14.394], [-10.258, -7.218, -13.535], [-4.046, -3.44, -13.728], [-3.396, -0.193, -12.914], [-7.46, -4.078, -12.807], [-4.933, -8.116, -12.784], [-8.103, -2.065, -11.414], [-4.248, -5.838, -11.613], [-7.934, -6.098, -11.414], [-4.022, -2.057, -11.206], [-6.096, -1.889, -9.939], [-10.153, -6.055, -10.131], [-6.001, -6.034, -9.911], [-2.006, -2.041, -9.865], [-6.062, 0.078, -8.523], [-10.057, -4.092, -8.563], [-6.061, -3.968, -8.563], [-5.969, -8.031, -8.49], [-4.041, -4.023, -7.132], [-4.016, 0.012, -7.132], [-8.048, -4.036, -7.117], [-12.03, -8.001, -7.049], [-4.024, -5.995, -5.663], [-8.021, -6.027, -5.682], [-8.03, -2.019, -5.685], [-4.015, -2.005, -5.703], [-6.02, -2.007, -4.257], [-2.007, -2.007, -4.257], [-6.02, -6.02, -4.257], [-10.033, -6.02, -4.257], [-6.02, 0.0, -2.838], [-2.007, 0.0, -2.838], [-6.02, -4.013, -2.838], [-10.033, -4.013, -2.838], [-4.013, -4.013, -1.419], [-8.027, -4.013, -1.419], [0.0, 0.0, -1.419], [-4.013, 0.0, -1.419], [-4.013, -2.007, 0.0], [-8.027, -2.007, 0.0], [-4.013, -6.02, 0.0], [-8.027, -6.02, 0.0], [-10.033, -6.02, 1.419], [-6.02, -6.02, 1.419], [-6.02, -2.007, 1.419], [-2.007, -2.007, 1.419], [-10.033, -4.013, 2.838], [-6.02, -4.013, 2.838], [-6.02, 0.0, 2.838], [-2.007, 0.0, 2.838], [-8.027, -8.027, 4.257], [-4.013, -8.027, 4.257], [-4.013, -4.013, 4.257], [-8.027, -4.013, 4.257], [-8.036, -6.014, 5.683], [-4.0, -6.008, 5.692], [-4.042, -2.005, 5.682], [-8.031, -2.019, 5.671], [-6.049, -2.03, 7.122], [-2.019, -2.066, 7.069], [-6.022, -6.032, 7.089], [-10.025, -5.95, 7.149], [-9.973, -8.002, 8.501], [-1.966, -0.075, 8.439], [-6.088, -4.048, 8.523], [-2.016, -3.937, 8.673], [-3.87, -0.027, 9.936], [-4.048, -7.949, 9.985], [-4.184, -4.017, 10.059], [-7.958, -3.952, 10.099], [-9.756, -6.262, 11.204], [-4.653, -1.955, 11.366], [-7.232, -1.821, 11.436], [-4.708, -5.926, 11.568], [-1.989, -0.472, 12.714], [-7.477, -4.468, 13.117], [-7.96, -7.16, 13.609], [-1.791, -3.311, 13.669], [-9.128, -6.599, 13.806], [-2.871, -2.709, 14.002], [-5.37, -1.366, 14.411], [-3.393, -5.444, 14.521], [-7.768, -0.276, 15.124], [-5.712, -4.257, 15.23], [-4.9, -7.773, 15.345], [-6.808, -3.65, 15.576], [-7.22, -6.561, 16.196], [-9.136, -2.528, 16.227], [-9.556, -5.354, 16.892], [-3.529, -1.315, 16.915], [-2.653, -4.774, 17.149], [-4.694, -0.786, 17.024], [-5.037, -3.574, 17.818], [-11.06, -7.609, 17.801], [-7.347, -2.388, 18.57], [-5.357, -6.439, 18.507], [-8.471, -1.814, 18.848], [-6.48, -5.86, 18.772], [-2.796, -0.658, 19.484], [-8.801, -4.676, 19.507], [-9.202, -7.512, 20.087], [-3.124, -3.492, 20.223], [-10.325, -6.939, 20.366], [-4.265, -2.921, 20.415], [-4.624, -5.769, 21.14], [-6.577, -1.731, 21.191]]}}], "notes_on_the_results": {"notes": ["at electron barriers under 0.28 eV the Fermi level is inside r²SCAN's own conduction band, whose electrons may hold the barrier up", "in 1 of its 3 cells the two crystals have mixed, so the interface isn't abrupt: the barrier there is that of the mixed layer found, and not of the contact's own crystal and face, and the interface energy includes the heat of that reaction, as far as this thin cell and short search let it go", "the search could add or remove atoms at the chemical potentials given, as if from a reservoir, and the interface energy includes what that gained; had the two crystals been their only source, with pure elements left over, the same cells would give 0.24 J/m², or less if those elements reacted in turn"]}, "run_times": ["structure search with the learned potential PET-MAD, 4 runs (116 to 143 atoms): 585 to 1,228 s each on 16 vCPUs (AMD EPYC).", "r²SCAN relaxation in our DFT code, 3 runs (116 to 119 atoms): 97 to 584 s each on 16 vCPUs (AMD EPYC).", "r²SCAN single point in our DFT code (116 atoms): 734 s on 16 vCPUs (AMD EPYC).", "r²SCAN single point in our DFT code, 2 runs (118 to 119 atoms): 148 to 168 s each on 16 vCPUs (AMD EPYC)."]}